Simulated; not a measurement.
{"subject": "α-Ga₂O₃ with Ta on 3.12% of the Ga sites (1.3×10²¹ cm⁻³)", "series": ["Dopants on 3.12% of the Ga sites of α-Ga₂O₃ (1.3×10²¹ cm⁻³)", "Ta on Ga in α-Ga₂O₃"], "host": {"name": "α-Ga₂O₃", "space_group": "R-3c", "conventional_vectors_ang": {"a": [4.986, 0.0, 0.0], "b": [-2.493, 4.318, 0.0], "c": [0.0, 0.0, 13.444]}, "about": "Its lattice was relaxed beforehand in our DFT code, with r²SCAN.", "conduction_edge_at": "Γ", "valence_edge_at": "0.45 of the way from Γ to X"}, "cell": {"about": "One neutral dopant in a periodic cell with the undoped lattice, so the dopants form an ordered array, all of them substitutional, with no pairs, clusters or compensating defects. It doesn't show whether so much can be dissolved, or how much of it would be active in a real sample. In particular, one neutral dopant can't form a negative DX centre by taking another's electron.", "formula": "Ga31O48Ta", "nearest_dopants_apart_ang": 10.0, "vectors_ang": [[4.986, 8.635, 0.0], [4.986, -8.635, 0.0], [-4.986, -2.878, -8.962]]}, "structure": {"method": "r²SCAN in VASP 6.6.1 (our patched build), on a k-mesh of 3×3×3, through Γ, with our own optimiser. PBEsol first relaxed 6 starts with no symmetry in a cell of 80 atoms: the dopant on its site, with its neighbours moved out or in, with a bond broken in either of two ways, and shaken. r²SCAN then relaxed the lowest few there, each with the symmetry that it nearly had, and the best once more with no symmetry and a bond stretched. That search was repeated in a cell of 40 atoms, where free electrons cost more, and its best form, if new, was tried too. A form with less symmetry is taken only if it's lower by about 0.03 eV. In r²SCAN, a dopant whose valence differs from the replaced atom's began with a moment, and unless one is given lost it, or was lower without it. A hybrid's own relaxation, which wasn't run, might trap a carrier that this leaves free.", "known_error": "The search can miss a lower form for a dopant with two or more spare electrons. ", "site": "Ga site, beside 6 O", "point_group": "1", "keeps_the_site's_symmetry": false, "dopant's_move_ang": 0.05, "bonds_ang": ["O 1.919", "O 2.012", "O 2.037", "O 2.087", "O 2.092", "O 2.118"], "moment_bohr_magnetons": 1.01, "the_replaced_atom's_bonds_ang": ["O 1.927", "O 1.927", "O 1.927", "O 2.071", "O 2.071", "O 2.071"], "atoms_near_the_dopant_ang": ["Ta 0.000 0.000 0.000", "O 0.760 -1.527 -0.880", "O 0.969 1.550 -0.842", "O -1.831 0.160 -0.878", "O 1.526 0.080 1.422", "O -0.812 1.326 1.399", "O -0.796 -1.330 1.443", "Ga -0.038 0.018 2.922", "Ga -0.055 -2.938 0.618", "Ga 2.529 1.523 0.585", "Ga -2.588 1.504 0.573", "O 3.212 0.174 -0.845", "O -1.526 -2.838 -0.828", "Ga 2.523 -1.402 -1.719", "Ga -2.552 -1.432 -1.686", "Ga -0.051 2.941 -1.692", "O -1.776 2.777 -0.835", "O 1.712 -0.084 -3.077", "O -1.005 -1.415 -3.068", "O -0.787 1.599 -3.074", "Ga 2.474 -1.409 2.237", "Ga -0.038 2.918 2.230", "Ga -0.035 -2.877 -2.285", "Ga 2.476 1.495 -2.271", "O 1.696 -2.955 1.385", "Ga -2.553 -1.422 2.236", "Ga -2.538 1.467 -2.274", "O 1.691 3.044 1.400", "O -3.500 0.030 1.397", "Ga -0.032 0.030 -3.894", "O 0.954 -1.418 3.644", "O 0.722 1.602 3.634", "O -1.784 -0.100 3.643"], "other_forms": [{"energy_over_it_eV": 0.15, "site": "Ga site, beside 6 O", "point_group": "3", "keeps_the_site's_symmetry": true, "dopant's_move_ang": 0.03, "bonds_ang": ["O 2.009", "O 2.009", "O 2.009", "O 2.100", "O 2.100", "O 2.100"], "moment_bohr_magnetons": 1.26}], "notes": ["Another site or form lies close, and the other methods might prefer it."]}, "lattice_strain": {"method": "r²SCAN in VASP 6.6.1 (our patched build): the doped cell's stress, less the undoped cell's and corrected for the plane waves' cutoff and the forces left on its atoms, over the host's stiffness. This is the strain that would free the cell, to first order, averaged over the dopant's orientations. It includes the free carriers' own effect. The bands below are at the undoped lattice, and the gap's further change is the undoped host's under this strain, in r²SCAN.", "known_error": "Against measured lattices, for 17 dopants in Si, Ge, diamond, GaAs, GaSb and two oxides, the median error in the strain over the dopants' density was 0.25 Å³, or 9%, with every sign right, which passed our check. In those oxides, Nb's in SrTiO₃ was 1% too large, and Sn's in In₂O₃ 37% too small. It has no layered host.", "mean_linear_strain_percent": 0.562, "by_axis_percent": {"across c": 0.585, "along c": 0.516}, "linear_strain_over_the_dopants'_density_ang3": 4.34, "gap's_further_change_eV": -0.19}, "bands": {"method": "Each method is a self-consistent run in VASP 6.6.1 (our patched build) on the structure above, with a Gaussian smearing of 0.08 eV and no spin–orbit coupling. Our own script unfolds its orbitals by projecting them on the host's Bloch states. A doped cell's band edge is where most of the weight of the host's edge state has gone, so the dopant's own states may lie in the gap beyond it. Where the dopant splits degenerate states, an edge or valley is the mean of those that fold onto one k-point of the cell. Changes are from the same cell with no dopant, and an edge's own shift is against the mean potential at the cores of the host's atoms beyond the dopant's neighbours. A share on an atom is that of the weight within all the atoms' spheres. Carriers count as free where over half of their orbital (or 35%, if that gives a whole number of them) lies on the host's few states nearest the edge, or nearly all on its nearest dozen, and the edge itself holds some. Two filled orbitals that share one such state evenly count as one. The plane waves reach 430 eV, with the PAW files Ga_d_GW, O_GW and Ta_pv. The undoped host's Fermi surface for that many carriers comes from fine k-meshes of its primitive cell, in the same method, at 0 K, and gives the rigid bands' values. The unfolded band's shift and slope at one pair of k-points then give the values with the dopant, and those with the same carriers in a uniform background in its place. Those points lie away from the array's Bragg planes, on HSE06's surface for the nearest of 0.5, 1, 2 or 3 carriers in the cell. An ordered array also slows an orbital just by mixing in the host's states that it folds nearby, as a random alloy wouldn't. So the slope is divided by that which the same mixture of up to 14 of the nearest would have in the rigid bands. The Fermi level and the edges keep the array's repulsion between those states, except among nearly level ones, whose mean is taken. The optical mass is ne²/ε₀ωp², with ωp unscreened, so a measured plasma edge lies lower by about √ε∞. It has no enhancement by phonons. None of these functionals has the carriers' dynamical screening, which narrows a real doped crystal's gap, and only the hybrid has part of their exchange. Levels are from the doped cell's valence edge, and their ranges are over the k-points that were run. The dopant's own are the states with over a quarter of their weight on it, within the energies that were looked at.", "known_error": "The masses missed our check against measured plasma energies: for 10 pairs of host and dopant, HSE06's median error was 32%, and the meta-GGAs' 19 to 34%. In HSE06, Mo in In₂O₃ got no mass, and counts as a miss. P in Ge was within 1%, Sn in In₂O₃ about 10% too light, C in GaAs 45% too heavy, and Nb in SrTiO₃ 65% too light. Two labs' masses for Al in ZnO themselves differ by a factor of 1.8. The rise of the absorption edge, or of the Fermi level over the valence edge, missed our check: for 10 donors in oxides and GaN, HSE06's was always above the measured one, by a median of 0.24 eV, or 82%, and the meta-GGAs' by 0.23 to 0.29 eV. It had the right order in 39 of the 41 pairs of one lab's samples that differ by over 0.05 eV. The gap's narrowing by carriers missed our check: for Si in β-Ga₂O₃ and Zn in GaAs, HSE06 gave only about 12% of that inferred from measurements, and the meta-GGAs about 5%. Which of a dopant's carriers are bound, and its own levels, weren't checked against measurements, and one dopant in a cell can't be a mixture of charge states. Mo on 6.25% of In₂O₃'s In sites has no free electrons here in HSE06, though measured Mo-doped films have 2 to 5×10²⁰ cm⁻³. In our tests on F in ZnO and Al in Si, a cutoff of 620 eV with finer grids moved the meta-GGAs' change of gap, Fermi level and mass by at most 1%. For Al in 54 atoms of Si, a finer k-mesh moved HSE06's by 3%, 1% and under 1%. The array's shape matters. For 147 dopants in two shapes of cell, scaled to one concentration, r²SCAN's change of gap differed by a median of 0.012 eV (28% of it), and for one in ten by over 0.04 eV, or more than its own size. Between two shapes of cell, for 120 donors and acceptors in r²SCAN, the dopant's effect on the Fermi level differed by a median of 0.006 eV (2% of its depth), and for one in ten by over 0.04 eV (9%). Its effect on the mass differed by under 4% of the mass for nine in ten. ", "r²SCAN, a meta-GGA": {"k_mesh": "3×3×3, through Γ", "spin": "It was started with a moment, and the array's moments are all parallel. An edge's level is the two spins' mean.", "outcome": "Each dopant gives 1 free electron to the host's conduction band, or 1.3×10²¹ cm⁻³.", "moment_bohr_magnetons": {"cell": 1.01, "in_the_dopant's_sphere": 0.73, "in_its_neighbours'": 0.03}, "undoped_gap_eV": 3.513, "gap_change_eV": 0.098, "conduction_edge": {"shift_eV": 0.035, "weight_kept_percent": 98, "on_the_dopant_percent": 0.7, "minority_spin_over_majority_eV": 0.015}, "valence_edge": {"shift_eV": -0.063, "weight_kept_percent": 95, "on_the_dopant_percent": 0.1, "minority_spin_over_majority_eV": 0.005}, "free_electrons": {"undoped_in_a_uniform_background": {"gap_change_eV": -0.018, "fermi_level_above_the_conduction_edge_eV": 1.284, "optical_mass_in_electron_masses": 0.437, "unscreened_plasma_energy_eV": 2.02}, "undoped_with_rigid_bands": {"fermi_level_above_the_conduction_edge_eV": 1.28, "optical_mass_in_electron_masses": 0.438, "optical_mass_by_axis": {"across c": 0.43, "along c": 0.454}, "unscreened_plasma_energy_eV": 2.02, "states_at_the_fermi_level_per_eV_cm3": 2e+21}, "rigid_bands'_change_with_spin_orbit_coupling": {"fermi_level's_depth_eV": 0.0, "optical_mass_percent": 0}}, "dopant's_own_levels": [{"shell": "d", "lies": "in the conduction band", "spin": "majority", "mean_eV": 4.12, "range_eV": [4.1, 4.13], "filled_percent": 100, "on_the_dopant_percent": 75}, {"shell": "d", "lies": "in the conduction band", "spin": "majority", "mean_eV": 4.92, "range_eV": [4.91, 4.93], "filled_percent": 0, "on_the_dopant_percent": 70}, {"shell": "d", "lies": "in the conduction band", "spin": "majority", "mean_eV": 5.01, "range_eV": [4.93, 5.08], "filled_percent": 0, "on_the_dopant_percent": 72}, {"shell": "d", "lies": "in the conduction band", "spin": "minority", "mean_eV": 5.59, "range_eV": [5.31, 6.02], "filled_percent": 0, "on_the_dopant_percent": 62}], "energies_looked_at_eV": [-1.2, 7.1], "notes": ["We couldn't follow the unfolded band at the sampled k-points, where the dopant mixes strongly with it or another band crosses it, so it's given no Fermi level or mass."]}, "TASK, a meta-GGA made for band gaps": {"k_mesh": "3×3×3, through Γ", "spin": "It was started with a moment, and the array's moments are all parallel. An edge's level is the two spins' mean.", "outcome": "States that aren't host-like lie at the Fermi level and pin it, so each dopant gives about 0.59 free electrons to the host's conduction band, or 7.6×10²⁰ cm⁻³. That is our estimate of what the band holds once it has one Fermi level with those states, whose own levels are held fixed. The run's coarse k-mesh counts 0.68. It's more sensitive still to the dopant's bonds, which are r²SCAN's in every method. ", "moment_bohr_magnetons": {"cell": 1.31, "in_the_dopant's_sphere": 0.98, "in_its_neighbours'": -0.06}, "undoped_gap_eV": 4.579, "gap_change_eV": 0.092, "conduction_edge": {"shift_eV": 0.04, "weight_kept_percent": 97, "on_the_dopant_percent": 1.0, "minority_spin_over_majority_eV": 0.033}, "valence_edge": {"shift_eV": -0.052, "weight_kept_percent": 96, "on_the_dopant_percent": 0.1, "minority_spin_over_majority_eV": 0.004}, "free_electrons": {"with_the_dopant": {"fermi_level_above_the_conduction_edge_eV": 0.876, "fermi_level_above_the_valence_edge_eV": 5.546, "optical_mass_in_electron_masses": 0.445, "unscreened_plasma_energy_eV": 1.54}, "undoped_with_rigid_bands": {"fermi_level_above_the_conduction_edge_eV": 0.904, "optical_mass_in_electron_masses": 0.399, "optical_mass_by_axis": {"across c": 0.393, "along c": 0.413}, "unscreened_plasma_energy_eV": 1.62, "states_at_the_fermi_level_per_eV_cm3": 1.5e+21}}, "conduction_band_at_the_level_that_0.5_electrons_for_each_dopant_would_reach": {"slope_over_the_undoped_band's": 0.9, "with_only_the_seven_nearest_put_down_to_the_array": 0.89, "with_the_array's_own_slowing": 0.89, "weight_kept_percent": 81, "on_the_dopant_percent": 8.8, "mostly_in_its_shell": "d", "on_the_replaced_atom_when_undoped_percent": 1.7}, "dopant's_own_levels": [{"shell": "d", "lies": "in the conduction band", "spin": "majority", "mean_eV": 4.81, "range_eV": [4.8, 4.82], "filled_percent": 100, "on_the_dopant_percent": 77}, {"shell": "d", "lies": "in the conduction band", "spin": "majority", "mean_eV": 5.56, "range_eV": [5.51, 5.63], "filled_percent": 27, "on_the_dopant_percent": 66}, {"shell": "d", "lies": "in the conduction band", "spin": "majority", "mean_eV": 5.99, "range_eV": [5.95, 6.01], "filled_percent": 0, "on_the_dopant_percent": 71}, {"shell": "d", "lies": "in the conduction band", "spin": "majority", "mean_eV": 6.0, "range_eV": [5.96, 6.02], "filled_percent": 0, "on_the_dopant_percent": 76}, {"shell": "d", "lies": "in the conduction band", "spin": "minority", "mean_eV": 7.1, "range_eV": [6.87, 7.46], "filled_percent": 0, "on_the_dopant_percent": 62}], "energies_looked_at_eV": [-1.1, 8.2], "notes": ["The mass with the dopant is rough, and may change much with the cell, since the band keeps only 64% of its weight at the sampled k-points."]}, "LAK, a meta-GGA made for gaps and bonding": {"k_mesh": "3×3×3, through Γ", "spin": "It was started with a moment, and the array's moments are all parallel. An edge's level is the two spins' mean.", "outcome": "Each dopant gives 1 free electron to the host's conduction band, or 1.3×10²¹ cm⁻³.", "moment_bohr_magnetons": {"cell": 1.02, "in_the_dopant's_sphere": 0.73, "in_its_neighbours'": 0.03}, "undoped_gap_eV": 3.834, "gap_change_eV": 0.097, "conduction_edge": {"shift_eV": 0.034, "weight_kept_percent": 94, "on_the_dopant_percent": 2.4, "minority_spin_over_majority_eV": 0.022}, "valence_edge": {"shift_eV": -0.063, "weight_kept_percent": 95, "on_the_dopant_percent": 0.1, "minority_spin_over_majority_eV": 0.005}, "free_electrons": {"undoped_in_a_uniform_background": {"gap_change_eV": -0.014, "fermi_level_above_the_conduction_edge_eV": 1.261, "optical_mass_in_electron_masses": 0.437, "unscreened_plasma_energy_eV": 2.02}, "undoped_with_rigid_bands": {"fermi_level_above_the_conduction_edge_eV": 1.258, "optical_mass_in_electron_masses": 0.438, "optical_mass_by_axis": {"across c": 0.43, "along c": 0.455}, "unscreened_plasma_energy_eV": 2.02, "states_at_the_fermi_level_per_eV_cm3": 2e+21}}, "dopant's_own_levels": [{"shell": "d", "lies": "in the conduction band", "spin": "majority", "mean_eV": 4.07, "range_eV": [4.06, 4.07], "filled_percent": 100, "on_the_dopant_percent": 77}, {"shell": "d", "lies": "in the conduction band", "spin": "majority", "mean_eV": 5.18, "range_eV": [5.17, 5.19], "filled_percent": 0, "on_the_dopant_percent": 73}, {"shell": "d", "lies": "in the conduction band", "spin": "majority", "mean_eV": 5.26, "range_eV": [5.19, 5.32], "filled_percent": 0, "on_the_dopant_percent": 75}, {"shell": "d", "lies": "in the conduction band", "spin": "minority", "mean_eV": 5.71, "range_eV": [5.61, 5.96], "filled_percent": 0, "on_the_dopant_percent": 65}, {"shell": "d", "lies": "in the conduction band", "spin": "minority", "mean_eV": 6.37, "range_eV": [6.3, 6.43], "filled_percent": 0, "on_the_dopant_percent": 67}], "energies_looked_at_eV": [-1.2, 7.4], "notes": ["We couldn't follow the unfolded band at the sampled k-points, where the dopant mixes strongly with it or another band crosses it, so it's given no Fermi level or mass."]}, "no_result": {"HSE06": "One of its runs crashed, or ran out of time or memory."}, "agreement": "The methods disagree on the number of free carriers. At the undoped lattice the gap widens in r²SCAN, TASK and LAK."}, "run_times": ["PBEsol relaxation of a doped cell in VASP, 6 runs (80 atoms): 285 to 749 s each on 16 vCPUs (AMD EPYC, Intel Xeon).", "r²SCAN relaxation of a doped cell in VASP, 8 runs (40 to 80 atoms): 788 to 7,711 s each on 32 vCPUs (AMD EPYC).", "PBEsol relaxation of a doped cell in VASP, 6 runs (40 atoms): 109 to 362 s each on 8 vCPUs (AMD EPYC, Intel Xeon).", "r²SCAN bands of the doped cell in VASP (80 atoms): 1,425 s on 32 vCPUs (AMD EPYC).", "r²SCAN bands of the undoped cell in VASP (80 atoms): 609 s on 32 vCPUs (AMD EPYC).", "r²SCAN bands of the undoped cell with carriers in a uniform background in VASP (80 atoms): 519 s on 32 vCPUs (Intel Xeon).", "TASK bands of the doped cell in VASP (80 atoms): 3,246 s on 32 vCPUs (Intel Xeon).", "TASK bands of the undoped cell in VASP (80 atoms): 536 s on 32 vCPUs (Intel Xeon).", "LAK bands of the doped cell in VASP (80 atoms): 2,152 s on 32 vCPUs (AMD EPYC).", "LAK bands of the undoped cell in VASP (80 atoms): 775 s on 32 vCPUs (Intel Xeon).", "LAK bands of the undoped cell with carriers in a uniform background in VASP (80 atoms): 551 s on 32 vCPUs (AMD EPYC).", "the doped cell's bands in VASP, with no result as it passed its time limit: 43,204 s on 32 vCPUs (AMD EPYC).", "r²SCAN stress of the doped cell in VASP (80 atoms): 3,174 s on 32 vCPUs (AMD EPYC).", "r²SCAN stress of the undoped cell in VASP (80 atoms): 972 s on 16 vCPUs (AMD EPYC)."]}